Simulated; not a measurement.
{"formula": "Sr3ZnSb2O9", "space_group": "P-3m1", "property": "refractive index and optical absorption", "method": {"name": "r²SCAN by independent particles, moved to HSE06's gap, without excitons, local fields, phonons or spin–orbit coupling", "program": "dft", "known_error": "In our tests on 54 crystals with direct gaps over 1.2 eV, it missed the refractive index measured below the gap by 3% on average, while Abbe numbers were about a quarter too high, and absorption near the edge was often only half the measured."}, "notes": ["If p, d or f levels of Sb form a band edge, spin–orbit coupling mixes them, which can brighten a weak or forbidden transition, though not one that parity forbids, and can shrink the spread between polarisations.", "The onsets share the error of HSE06's gap. In our tests on 31 oxides and halides of Zn, Cd, Ga, In, Ge, Sn or Sb, HSE06's gap was nearly always narrower than the measured one, by 0.55 eV on average.", "The remaining notes are on the crystal's structure and ground state.", "The gap of an oxide of Zn, Cd, In or tetravalent Sn in r²SCAN is often half the real one."], "values": {"refractive_index_at_long_wavelengths": 1.93, "electronic_permittivity": 3.73, "refractive_index_at_589_nm": 1.98, "refractive_index_at_589_nm_by_polarisation": {"across c": 1.97, "along c": 1.99}, "birefringence_at_long_wavelengths": 0.018, "birefringence_at_589_nm": 0.022, "abbe_number": null, "onset_of_direct_absorption_at_1_per_μm_eV": 3.45, "onset_above_band_gap_eV": 0.94, "onset_of_direct_absorption_at_10_per_μm_eV": 4.91, "direct_absorption_at_589_nm_per_μm": 0, "efficiency_of_an_ideal_solar_cell_0.5_μm_thick_by_direct_absorption_percent": 2.9}, "structure": {"cell": {"a": 5.648, "c": 6.961}, "sites": [["Sr", "1a", 0, 0, 0], ["Sr", "2d", "1/3", "2/3", 0.3504], ["Zn", "1b", 0, 0, 0.5], ["Sb", "2d", "1/3", "2/3", 0.8281], ["O", "3e", 0.5, 0, 0], ["O", "6i", 0.1691, 0.8309, 0.6753]], "relaxed_in": "r²SCAN", "starting_structure": "a calculated one, made by putting other elements into a structure from the Materials Project or the Crystallography Open Database and relaxing it with the learned potential PET-OMat"}, "ground_state": {"method": "r²SCAN", "program": "dft", "energy_above_hull_meV_per_atom": 21, "magnetic_order": "none"}, "notes_on_the_results": {"notes": ["Every transition is moved up by 1.01 eV, which makes the least direct gap 2.67 eV, as in HSE06. The band gap in HSE06 is 2.51 eV, and without phonons nothing is absorbed between the two.", "The transition across r²SCAN's least direct gap, at Γ, is forbidden or nearly so: its Kane energy 2|p|²/m is under 0.01 eV. The first transition at that point whose mean Kane energy is 1 eV or more lies 0.79 eV higher.", "Direct absorption that is under 1 per μm, but can still matter in a thick piece, begins at the least direct gap of 2.67 eV.", "Some polarisation reaches 1 per μm at 3.14 eV, and at 3.47 eV all of them do, a spread of 0.33 eV. By axis, it is first reached at 3.14 eV across c and 3.47 eV along c.", "Up to 10 eV, the mean ε₂, smoothed, has peaks of 1.0 at 6.1 eV and 4.9 at 9.5 eV.", "The mean index rises by 0.0369 from 656 to 486 nm, for an Abbe number of 26.5, which doesn't count, since the crystal absorbs at or near those wavelengths.", "Sunlight (AM1.5G) offers 6.1 mA/cm² above the band gap of 2.51 eV, of which a film 500 nm thick on a mirror, with no reflection at its front, absorbs 1.4 by direct transitions. With only the radiative loss of a perfect absorber with that gap, a film's efficiency would be 2.9%."]}, "run_times": {"this_property": ["HSE06 single point with band energies (15 atoms, 4×4×4 k-mesh, bands at 1 k-point): 23 s on 16 vCPUs (AMD EPYC).", "r²SCAN single point with independent-particle optics, 2 runs (15 atoms, 100 k-points): 13 s (1 k-point for the optics, 37 empty bands) and 5.9 min (58 empty bands) on 4 vCPUs (AMD EPYC).", "Together these used 30 vCPU-minutes."]}}